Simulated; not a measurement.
{"material": "amorphous Si₁₅Ge₆Se₅₄Te₂₅", "family": "infrared chalcogenide glasses", "design": {"base": "Se", "second": "Ge", "second_percent": 6, "third": "Si", "third_percent": 15, "fourth": "Te", "fourth_percent": 25}, "nominal_atomic_percent": {"Ge": 6.0, "Se": 54.0, "Si": 15.0, "Te": 25.0}, "method": "One cell of this glass, which learned potentials quenched from the melt and DFT then relaxed. One cell's values scatter about the glass's. The melts were cooled under a load, which was chosen to bring six trial glasses near their measured densities. So fast a quench leaves more disorder than a real glass has, and the composition may really crystallise or unmix. VASP then calculated the cells in r²SCAN+rVV10 at one k-point, without spin. A cell counts as relaxed if no force is over 0.15 eV/Å. A learned potential proposes how the ions follow a strain or a field, and directions in which it slides are pinned. That can leave one cell's modulus a fifth too high. The moduli are Voigt's averages, an upper bound. Neighbours are counted within 0.4 Å of the sum of their covalent radii but not across four-membered rings, and their means are over the atoms. The mean bond length averages each kind of bond's median. The formation energy is from the elements' crystals and molecules, whose runs had their own cutoff and k-meshes, with no correction. The electrons' responses are plain r²SCAN's. The spectrum is of independent electrons on a finer mesh, with the empty bands raised by HSE06's shift. Tauc's line is fitted where α is 100,000 to 400,000 per cm. The index is at 1550 nm, from that spectrum alone. The index leaves out the defects' absorption, below the Tauc gap or under 0.25 eV in r²SCAN. A nearly gapless cell's index can be a fifth from the others'.", "check_against_measurements": {"summary": "Against measurements on chalcogenide films and glasses, this method's mean error, and its root-mean-square error in a change, were: density 3% low and 4% (32 cases, and 1 with no value); Young's modulus 14% low and 20% (32 cases); index 7% high and 11% (18 cases); dielectric constant κ 4% high and 24% (8 cases, and 2 with no value); Tauc gap 22% low and 29% (27 cases). Over amorphous materials of all sorts, they were 1% high and 2% for 50 bond lengths, and 1% high and 13% for 53 coordination numbers. Between like materials the Tauc gap did no better than predicting no change. There were too few cases to judge dielectric constant κ. No formation energy or thermal conductivity was compared.", "properties": {"density": {"bar": "met", "least_change_taken_as_resolved": "10%"}, "Young's modulus": {"bar": "missed, with an error in a change of 20%, against a bar of 13% and 44% for predicting no change", "least_change_taken_as_resolved": "22%"}, "refractive index": {"bar": "missed, with an error in a change of 11%, against a bar of 3.5% and 22% for predicting no change", "least_change_taken_as_resolved": "13%"}, "mean bond length": {"bar": "missed, with an error in a change of 2.7% among films, against a bar of 2% and 22% for predicting no change", "least_change_taken_as_resolved": "4%"}, "mean coordination number": {"bar": "missed, with an error in a change of 13% (15% among films), against a bar of 10% and 69% for predicting no change", "least_change_taken_as_resolved": "17%"}}, "failed": {"Tauc gap, between like materials": "an error in a change of 29%, against a bar of 9% and 24% for predicting no change"}}, "atoms_in_the_cell": {"Ge": 6, "Se": 54, "Si": 15, "Te": 25}, "density_g_per_cm3": 4.304, "youngs_modulus_gpa": 14.515, "mean_coordination": 2.5, "mean_bond_length_angstrom": 2.442, "formation_energy_ev_per_atom": -0.169, "bulk_modulus_gpa": 11.628, "shear_modulus_gpa": 5.617, "failures": [], "structure_from_the_learned_potential": {"cubic_cell_side_angstrom": 14.777, "positions_angstrom": {"Ge": [[11.953, 4.882, 12.596], [14.632, 14.726, 0.959], [13.788, 9.411, 4.486], [8.65, 3.171, 2.395], [11.305, 11.619, 6.008], [2.515, 10.557, 4.206]], "Se": [[5.32, 11.506, 1.22], [14.552, 7.81, 8.579], [12.637, 11.433, 4.063], [12.595, 5.014, 3.255], [6.124, 8.017, 14.612], [13.7, 14.564, 3.156], [3.948, 2.826, 10.903], [7.022, 3.808, 9.225], [10.412, 3.157, 13.333], [11.056, 6.612, 11.379], [7.011, 14.143, 5.871], [8.107, 12.124, 11.652], [11.09, 12.087, 14.088], [2.571, 5.433, 9.122], [8.232, 8.556, 11.871], [10.243, 2.382, 10.258], [8.762, 5.453, 1.673], [0.748, 1.222, 8.885], [3.374, 13.638, 10.62], [0.909, 9.908, 5.863], [8.852, 13.989, 2.985], [5.532, 0.682, 2.537], [0.97, 11.142, 9.896], [11.979, 0.92, 9.735], [13.63, 13.273, 12.382], [1.947, 6.806, 5.708], [1.316, 1.192, 12.639], [7.855, 2.7, 4.597], [14.724, 13.287, 6.394], [1.808, 1.164, 1.609], [13.395, 4.419, 9.157], [1.945, 12.521, 2.963], [4.785, 0.881, 7.873], [4.765, 10.302, 12.306], [4.544, 11.137, 5.292], [12.09, 12.337, 9.439], [9.072, 10.979, 5.402], [1.701, 7.854, 11.896], [10.932, 2.457, 2.465], [1.986, 0.972, 5.093], [13.226, 9.469, 11.64], [13.087, 1.281, 14.51], [3.28, 3.925, 14.476], [10.855, 13.936, 6.259], [3.41, 8.83, 8.718], [6.786, 0.404, 10.729], [4.518, 0.495, 13.809], [12.53, 5.883, 14.694], [6.055, 12.039, 8.668], [13.326, 2.111, 6.296], [5.231, 6.54, 11.254], [12.166, 8.156, 5.685], [2.562, 9.392, 0.285], [12.133, 10.468, 7.927]], "Si": [[13.484, 2.235, 8.574], [0.341, 9.01, 10.451], [0.376, 0.744, 6.688], [5.293, 14.047, 9.438], [0.765, 13.923, 4.355], [4.752, 9.863, 14.566], [3.273, 7.225, 10.364], [5.651, 2.045, 9.627], [7.263, 0.578, 3.951], [6.019, 8.392, 12.358], [13.728, 11.554, 10.88], [8.973, 13.241, 5.151], [1.902, 7.268, 7.931], [3.414, 0.792, 11.824], [2.671, 1.709, 14.399]], "Te": [[9.64, 13.783, 12.818], [6.93, 2.133, 0.736], [8.907, 2.577, 8.022], [3.694, 4.523, 3.064], [11.322, 8.813, 1.923], [8.579, 8.742, 9.35], [11.039, 0.35, 1.009], [8.937, 7.109, 4.403], [10.959, 7.827, 14.072], [7.186, 12.694, 14.631], [14.125, 8.597, 2.062], [2.797, 8.431, 2.639], [0.991, 5.038, 0.135], [12.818, 5.64, 5.623], [0.804, 4.709, 2.913], [0.236, 12.45, 14.442], [3.474, 4.677, 5.753], [7.652, 5.938, 6.546], [8.403, 4.549, 13.982], [9.526, 6.226, 8.605], [14.142, 3.948, 11.56], [6.448, 7.909, 3.44], [5.474, 8.814, 5.85], [8.584, 12.271, 9.113], [9.263, 10.963, 0.811]]}}, "structure_relaxed_by_dft": {"cubic_cell_side_angstrom": 14.747, "positions_angstrom": {"Ge": [[12.024, 4.8, 12.609], [14.53, 14.69, 0.971], [13.812, 9.246, 4.485], [8.562, 3.22, 2.46], [11.23, 11.552, 5.949], [2.573, 10.64, 4.203]], "Se": [[5.413, 11.527, 1.171], [14.52, 7.789, 8.456], [12.611, 11.238, 4.058], [13.424, 4.42, 3.374], [6.016, 7.931, 14.615], [13.592, 14.447, 3.163], [3.94, 2.835, 10.968], [7.004, 3.818, 9.178], [10.518, 3.06, 13.36], [11.147, 6.465, 11.325], [6.933, 14.094, 5.866], [8.146, 12.098, 11.533], [11.144, 12.011, 14.121], [2.541, 5.412, 9.113], [8.275, 8.317, 11.927], [10.049, 2.428, 10.275], [8.861, 5.48, 1.677], [0.577, 1.054, 8.998], [3.322, 13.626, 10.706], [0.979, 9.813, 5.819], [8.661, 13.986, 2.922], [5.38, 0.803, 2.581], [0.959, 11.143, 9.758], [11.818, 0.941, 9.955], [13.64, 13.298, 12.302], [2.185, 6.819, 5.654], [1.29, 1.251, 12.72], [7.728, 2.747, 4.655], [14.658, 13.141, 6.377], [1.619, 1.305, 1.697], [13.322, 4.377, 9.165], [1.991, 12.588, 2.958], [4.761, 0.885, 7.937], [4.898, 10.286, 12.232], [4.577, 11.238, 5.318], [12.087, 12.41, 9.295], [9.009, 10.927, 5.268], [1.664, 7.916, 11.825], [10.802, 2.361, 2.69], [1.845, 0.995, 5.207], [13.154, 9.492, 11.491], [12.97, 1.257, 14.508], [3.274, 3.973, 14.518], [10.782, 13.872, 6.138], [3.403, 8.813, 8.677], [6.747, 0.408, 10.817], [4.443, 0.466, 13.915], [12.604, 5.862, 14.694], [6.0, 11.995, 8.763], [13.118, 1.946, 6.427], [5.224, 6.528, 11.187], [12.222, 7.737, 5.461], [2.584, 9.471, 0.226], [12.033, 10.455, 7.908]], "Si": [[13.328, 2.162, 8.702], [0.315, 9.02, 10.325], [0.236, 0.629, 6.784], [5.254, 14.022, 9.513], [0.717, 13.895, 4.363], [4.802, 9.892, 14.497], [3.261, 7.227, 10.336], [5.655, 2.056, 9.678], [7.124, 0.624, 3.963], [6.057, 8.317, 12.364], [13.704, 11.593, 10.776], [8.864, 13.193, 5.058], [1.924, 7.232, 7.877], [3.393, 0.812, 11.907], [2.632, 1.759, 14.492]], "Te": [[9.73, 13.645, 12.76], [6.903, 2.203, 0.735], [8.82, 2.5, 7.96], [3.432, 4.265, 3.044], [11.311, 8.834, 1.817], [8.693, 8.846, 9.444], [10.966, 0.361, 1.134], [8.884, 7.144, 4.315], [11.001, 7.768, 13.944], [7.257, 12.723, 14.494], [14.133, 8.717, 1.962], [3.02, 8.605, 2.574], [0.905, 5.126, 14.521], [13.238, 5.386, 5.692], [0.923, 5.571, 2.585], [0.298, 12.471, 14.361], [3.218, 4.425, 5.79], [7.484, 6.011, 6.45], [8.486, 4.45, 13.976], [9.392, 6.364, 8.397], [14.2, 3.866, 11.519], [6.439, 8.098, 3.353], [5.549, 8.931, 5.846], [8.532, 12.378, 8.949], [9.28, 11.028, 0.928]]}}, "run_times": ["melt and quench on a learned NEP in LAMMPS, and an anneal on PET-MAD-S 1.6, 6 runs (100 atoms): 1,095 to 1,181 s each on 4 vCPUs (AMD EPYC).", "r²SCAN+rVV10 relaxation in VASP, 6 runs (100 atoms): 438 to 1,937 s each on 16 vCPUs (AMD EPYC, Intel Xeon).", "r²SCAN response to a field in VASP, 3 runs (100 atoms): 1,223 to 3,014 s each on 16 vCPUs (AMD EPYC, Intel Xeon).", "r²SCAN+rVV10 force constants in VASP, 3 runs (100 atoms): 617 to 791 s each on 16 vCPUs (AMD EPYC, Intel Xeon).", "r²SCAN+rVV10 elastic constants in VASP, 6 runs (100 atoms): 913 to 1,259 s each on 16 vCPUs (AMD EPYC, Intel Xeon).", "HSE06 levels in VASP, 4 runs (100 atoms): 182 to 237 s each on 16 vCPUs (AMD EPYC, Intel Xeon).", "r²SCAN optical spectrum in VASP, 4 runs (100 atoms): 420 to 2,077 s each on 16 vCPUs (AMD EPYC, Intel Xeon).", "r²SCAN response to a field in VASP, with no result: 4,688 s on 16 vCPUs (AMD EPYC)."]}